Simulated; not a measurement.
{"formula": "ScFeSi2", "space_group": "Cmce", "property": "electric field gradients and quadrupole couplings", "method": {"name": "r²SCAN", "program": "dft", "known_error": "In our tests on 74 crystals, none a known magnet or with a U, 83 quadrupole couplings lay typically 10% from the measured ones, but small ones can be far off, and in four salts with nearly degenerate d orbitals Fe's Mössbauer splittings were mostly 1.6 to 3 times too large."}, "notes": ["The gradients are for atoms at rest. Vzz is the tensor's principal value of largest size. A coupling is the size of eQVzz/h, for the isotope's tabulated quadrupole moment Q (Stone, IAEA, INDC(NDS)-0833, 2021). A site's number counts its element's sites in the structure's order.", "The gradients are those of the magnetic state, whose order, uneven filling of the orbitals or slight distortion can give a site a gradient or an asymmetry that the structure's symmetry forbids. Where it makes a site's atoms differ, the largest is given. An NQR line leaves out the hyperfine field of that order, which would split it.", "The remaining notes are on the crystal's structure and ground state.", "r²SCAN puts the magnetic metals Cr, Fe and Co too low in energy beside many of their compounds, so one that has been made can seem unstable, most of all where that element is among its competing phases.", "r²SCAN can give a metal moments that are too large, or that the real one lacks, and can choose the wrong order."], "caution": "Some of these results are doubtful; see the notes after them.", "structure": {"cell": {"a": 5.02, "b": 18.868, "c": 14.258}, "sites": [["Sc", "8f", 0, 0.0324, 0.1772], ["Sc", "8f", 0, 0.1226, 0.914], ["Sc", "8f", 0, 0.204, 0.6814], ["Fe", "8c", 0.25, 0.25, 0], ["Fe", "8e", 0.25, 0.1605, 0.25], ["Fe", "8f", 0, 0.0406, 0.6229], ["Si", "8d", 0.2465, 0, 0], ["Si", "8e", 0.25, 0.4145, 0.25], ["Si", "8f", 0, 0.0862, 0.358], ["Si", "8f", 0, 0.1388, 0.5077], ["Si", "8f", 0, 0.1659, 0.0996], ["Si", "8f", 0, 0.2363, 0.3563]], "relaxed_in": "r²SCAN", "starting_structure": "a calculated one from the Materials Project"}, "values": {"sites": {"Sc1": {"Vzz_1e21_V_per_m2": 2.68, "asymmetry": 0.12, "Vzz_axis": "at 58° to its shortest bond (to Si)", "isotope": "45Sc", "quadrupole_coupling_size_MHz": 14.2, "highest_NQR_line_MHz": 3.05}, "Sc2": {"Vzz_1e21_V_per_m2": 2.07, "asymmetry": 0.22, "Vzz_axis": "at 66° to its shortest bond (to Si)", "isotope": "45Sc", "quadrupole_coupling_size_MHz": 11.0, "highest_NQR_line_MHz": 2.35}, "Sc3": {"Vzz_1e21_V_per_m2": 0.68, "asymmetry": 0.12, "Vzz_axis": "at 62° to its shortest bond (to Si)", "isotope": "45Sc", "quadrupole_coupling_size_MHz": 3.62, "highest_NQR_line_MHz": 0.774}, "Fe1": {"Vzz_1e21_V_per_m2": 2.49, "asymmetry": 0.89}, "Fe2": {"Vzz_1e21_V_per_m2": 2.29, "asymmetry": 0.51}, "Fe3": {"Vzz_1e21_V_per_m2": -3.32, "asymmetry": 0.85}, "Si1": {"Vzz_1e21_V_per_m2": -6.27, "asymmetry": 0.81}, "Si2": {"Vzz_1e21_V_per_m2": 3.79, "asymmetry": 0.27}, "Si3": {"Vzz_1e21_V_per_m2": -2.7, "asymmetry": 0.59}, "Si4": {"Vzz_1e21_V_per_m2": -3.1, "asymmetry": 0.28}, "Si5": {"Vzz_1e21_V_per_m2": 5.86, "asymmetry": 0.61}, "Si6": {"Vzz_1e21_V_per_m2": -3.48, "asymmetry": 0.68}}}, "ground_state": {"method": "r²SCAN", "program": "dft", "energy_above_hull_meV_per_atom": 32, "magnetic_order": "ferrimagnetic", "kind_of_order_is_decided_in_this_method": false}, "notes_on_the_results": {"notes": ["At Fe1, Fe2, Fe3, Si1, Si2, Si3, Si4, Si5 and Si6, a coarser mesh of k-points may change the gradient by up to a quarter, or by 0.04 × 10²¹ V/m² where it is small.", "Where the asymmetry is near 1, Vzz's sign and axis say little.", "The remaining notes are on the crystal's structure and ground state.", "The magnetic order is undecided, since the lowest states are too close to rank with confidence."]}, "run_times": {"this_property": ["r²SCAN single point with electric field gradients, 2 runs (48 atoms, spin-polarised): 3.6 min (96 k-points) and 5.2 min (160 k-points) on 16 vCPUs (AMD EPYC)."]}}